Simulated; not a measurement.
{"material": "amorphous SiO₂/largely crystalline HfO₂ with an oxide layer of 75% Ti and 25% Mo", "family": "dipole layers between amorphous silica and largely crystalline hafnia", "design": {"dopant": "Ti", "codopant": "Mo", "share": 25}, "added_cations_1e14_per_cm2": {"Mo": 1.81, "Ti": 5.44}, "method": "Learned potentials made this structure. NEP89 quenched the two films, and PET-MAD relaxed them, and then, with every mass set to 25 u, melted the middle of the stack at 5000 K, held it at 3200 K for 4.5 ps, cooled it to 1400 K in 9 ps and then to 100 K, and relaxed it. r²SCAN at 500 eV (PAW, Γ point, dipole correction) then relaxed it for up to 12 steps, towards 0.12 eV/Å. Atoms tagged 0 stayed where the potentials put them, and those tagged 2 moved as one body. The undoped stacks' and crystalline oxides' values were calculated beforehand in the DFT code, with the same PAW files. A threshold shift is the vacuum step of a blank, which is the same stack with a layer of HfO₂, less this stack's.", "check_against_measurements": "This method missed its check: for six elements, differences between mean shifts were 0.32 V off, where 0.25 was allowed and predicting no change gives 0.44. That supports a large change's direction, and not its size. The other quantities are unchecked. No measured shift was compared for Mo. Measured with Ti alone, in other stacks: about +0.25 V for 1 nm of its oxide (Maeng et al., Applied Physics Letters 96, 082905, 2010).", "limits": "There is no silicon channel, gate metal or fixed charge, and the layer was put at the interface by hand. The potentials have no explicit long-range electrostatics. PET-MAD's energies favour large dipoles more than r²SCAN's do, so it probably exaggerates differences between layers. The slab's free faces can set its gap. The melt's height is fixed by an assumed volume for each oxide, which the added thickness mostly repeats.", "note": "This is one small glass. Its step scatters from glass to glass by 0.6 to 1.2 V, depending on the layer, so only the mean of many is a prediction. A state's shares are as the DFT code divides it among the atoms, and another division would give other shares.", "zero_of_the_shifts": "The blank only adds HfO₂ to HfO₂, which should shift nothing, yet its vacuum step lies 0.26 ± 0.05 V from that of the stack with no layer, for an unknown cause. So the zero of these shifts is unsure by about that much, and those from the blank were mostly more negative than the measured ones. This layer's mean shift is negative from the blank and positive from the stack with no layer, so the calculation doesn't show which way it moves a threshold.", "threshold_shift_of_all_cells_V": {"mean": -0.128, "standard_error": 0.061, "cells": 125, "mean_from_the_stack_with_no_layer": 0.131}, "r2SCAN": {"vacuum_step_hafnia_less_silica_eV": -0.649, "slab_gap_eV": 1.446, "highest_filled_state_shares": {"Si": 0.0, "O": 0.94, "Hf": 0.06, "Mo": 0.0, "Ti": 0.0}, "lowest_empty_state_shares": {"Si": 0.0, "O": 0.32, "Hf": 0.02, "Mo": 0.45, "Ti": 0.21}, "threshold_shift_V": -0.512, "largest_force_left_eV_per_angstrom": 0.102, "dopants": {"Mo": {"effective_coordination_number": 4.14, "oxygen_bond_angstrom": 1.8, "share_of_its_oxygens_on_Si": 0.0, "share_of_its_oxygens_on_Hf": 0.33}, "Ti": {"effective_coordination_number": 4.4, "oxygen_bond_angstrom": 1.877, "share_of_its_oxygens_on_Si": 0.12, "share_of_its_oxygens_on_Hf": 0.77}}, "Si_O_Si_bridges": 44, "oxygens_on_one_Si": 8, "O_O_bonds": 0}, "structure_from_the_learned_potentials": {"cell_angstrom": [10.5, 10.5, 30.0], "elements": "Si Si O O Si O Si O Si Si O O O O O O Si O O Si O O Si O O O O O Si O O O O Si O O Si Si O O Si O Si Si O O Si Si O O O O O O Si O O O O O O O Si O O Si O Si Si O O Si O O O O O O Hf O Hf O O O Hf O O O O O O O Hf O O Hf O O O Hf O Hf Hf Hf Hf O Hf O Hf Hf O Hf O O O O O Hf O O Hf Hf O O Hf Hf O O O O O O O O O Hf Hf O O O Hf O Hf Hf O O O O Mo Ti O O O Ti Mo Ti O O O Ti O O O O O O O O Ti Ti", "tags": "01010000111000011101111001001111111001100001110001010110001110011110111022211112211121111122122211112122122121122121211221212111121112221121111211111111111111111111111111", "positions_angstrom": [[4.026, 0.804, 6.327], [8.87, 1.798, 12.76], [7.85, 9.579, 5.481], [7.556, 6.589, 10.356], [6.425, 9.243, 6.239], [7.815, 1.216, 8.695], [9.622, 6.257, 6.156], [5.628, 2.714, 8.974], [4.69, 8.076, 10.703], [2.698, 2.578, 10.84], [1.511, 5.564, 12.265], [0.784, 2.546, 5.636], [5.471, 4.987, 5.687], [0.204, 5.222, 5.456], [9.85, 6.064, 7.775], [5.295, 7.594, 9.287], [6.882, 2.063, 9.751], [1.888, 9.829, 9.635], [6.724, 6.075, 7.748], [6.354, 6.367, 9.279], [10.127, 4.263, 9.635], [3.456, 3.865, 10.283], [9.157, 3.691, 10.765], [9.876, 7.841, 5.809], [8.093, 5.905, 5.647], [4.479, 9.682, 10.559], [2.8, 4.302, 5.575], [1.184, 4.244, 7.649], [7.227, 7.049, 11.912], [6.26, 1.11, 10.964], [1.539, 6.068, 9.552], [2.009, 1.899, 9.571], [3.129, 9.851, 16.752], [4.688, 4.008, 9.254], [5.557, 5.141, 9.943], [3.598, 0.368, 7.86], [8.024, 10.09, 8.604], [1.876, 6.578, 11.08], [5.807, 7.856, 11.852], [4.524, 2.376, 6.171], [1.084, 0.961, 5.939], [5.212, 10.276, 5.855], [9.383, 9.387, 6.051], [8.765, 9.571, 11.574], [9.479, 2.175, 11.298], [3.799, 1.606, 11.534], [1.238, 4.073, 6.037], [2.177, 0.593, 8.649], [4.113, 4.438, 7.828], [4.634, 10.28, 13.043], [6.049, 7.687, 5.84], [3.391, 7.192, 11.093], [2.629, 0.649, 5.458], [8.023, 9.537, 10.118], [3.083, 10.011, 13.589], [6.734, 9.429, 7.841], [9.28, 9.691, 7.656], [1.032, 0.646, 7.527], [7.654, 3.411, 10.216], [1.797, 2.897, 12.149], [0.944, 7.878, 11.24], [10.432, 10.447, 5.358], [4.257, 4.004, 6.27], [8.399, 0.232, 12.652], [4.441, 5.416, 15.564], [1.23, 9.438, 11.065], [10.259, 10.03, 11.189], [0.467, 5.274, 8.669], [4.893, 0.402, 11.533], [8.402, 8.139, 12.262], [0.98, 1.707, 16.613], [6.55, 6.152, 6.154], [5.535, 9.846, 23.83], [8.0, 8.426, 22.488], [2.985, 9.969, 23.944], [9.292, 4.624, 12.067], [6.371, 3.255, 15.583], [0.338, 1.17, 22.01], [0.848, 2.441, 18.656], [0.008, 9.997, 23.987], [9.836, 1.423, 23.634], [2.68, 1.458, 18.448], [0.329, 8.26, 21.957], [3.93, 4.848, 18.075], [9.603, 4.76, 23.501], [6.682, 5.01, 18.487], [2.122, 6.352, 20.06], [1.204, 4.272, 17.737], [1.475, 3.126, 20.315], [0.34, 4.92, 21.976], [3.096, 6.627, 23.871], [8.024, 4.574, 22.317], [3.883, 1.14, 20.037], [0.6, 3.086, 23.78], [8.469, 6.452, 23.961], [6.756, 10.031, 22.26], [3.856, 7.623, 17.114], [7.553, 2.532, 13.457], [5.306, 5.229, 21.72], [0.15, 4.688, 13.48], [5.564, 1.37, 22.025], [6.224, 8.265, 19.733], [4.239, 8.309, 23.382], [1.929, 3.082, 22.255], [8.356, 2.575, 15.343], [2.752, 8.336, 21.968], [1.641, 10.032, 22.337], [9.947, 2.396, 13.862], [4.291, 1.123, 23.634], [2.93, 8.325, 19.556], [9.734, 1.458, 19.061], [9.662, 8.102, 23.539], [0.409, 6.512, 23.843], [9.577, 5.12, 19.301], [2.83, 4.874, 22.027], [4.022, 3.066, 20.442], [5.817, 1.813, 24.642], [0.563, 6.123, 18.31], [5.529, 1.65, 18.784], [8.687, 3.032, 24.343], [6.965, 6.401, 22.444], [3.878, 5.003, 20.159], [8.075, 0.942, 22.913], [7.665, 3.005, 20.136], [4.359, 5.01, 23.536], [5.472, 6.078, 17.311], [2.724, 8.714, 14.508], [5.465, 8.416, 21.654], [7.365, 6.677, 20.443], [3.516, 3.087, 23.705], [6.287, 8.067, 17.656], [4.675, 6.91, 19.519], [5.484, 0.415, 16.44], [5.588, 6.839, 23.818], [2.769, 1.218, 22.113], [1.723, 6.536, 22.273], [2.761, 4.562, 16.377], [7.109, 10.102, 20.22], [6.048, 4.365, 24.322], [7.576, 1.99, 17.268], [5.908, 4.734, 14.293], [1.469, 8.054, 18.23], [7.808, 1.302, 19.164], [6.877, 2.88, 23.403], [1.719, 6.352, 16.337], [4.401, 3.62, 13.456], [9.568, 6.745, 17.167], [6.939, 5.862, 12.988], [9.16, 9.49, 16.248], [7.912, 4.8, 19.838], [9.992, 6.362, 14.267], [8.833, 0.515, 15.441], [8.257, 8.248, 15.411], [2.901, 2.729, 13.637], [4.998, 9.129, 16.691], [8.798, 6.232, 15.624], [1.857, 3.877, 14.638], [2.129, 10.004, 12.289], [9.175, 4.352, 15.505], [2.066, 8.182, 16.217], [5.417, 8.601, 15.167], [3.778, 2.652, 16.322], [6.888, 5.912, 15.786], [8.524, 9.734, 17.857], [2.335, 10.094, 20.316], [2.78, 0.928, 14.436], [4.591, 9.552, 19.157], [0.447, 9.14, 16.062], [5.669, 2.119, 17.032], [2.607, 1.167, 16.512]]}, "structure_after_r2SCAN": {"cell_angstrom": [10.5, 10.5, 30.0], "elements": "Si Si O O Si O Si O Si Si O O O O O O Si O O Si O O Si O O O O O Si O O O O Si O O Si Si O O Si O Si Si O O Si Si O O O O O O Si O O O O O O O Si O O Si O Si Si O O Si O O O O O O Hf O Hf O O O Hf O O O O O O O Hf O O Hf O O O Hf O Hf Hf Hf Hf O Hf O Hf Hf O Hf O O O O O Hf O O Hf Hf O O Hf Hf O O O O O O O O O Hf Hf O O O Hf O Hf Hf O O O O Mo Ti O O O Ti Mo Ti O O O Ti O O O O O O O O Ti Ti", "tags": "01010000111000011101111001001111111001100001110001010110001110011110111022211112211121111122122211112122122121122121211221212111121112221121111211111111111111111111111111", "positions_angstrom": [[4.026, 0.804, 6.327], [9.036, 1.836, 12.725], [7.85, 9.579, 5.481], [7.643, 6.668, 10.278], [6.425, 9.243, 6.239], [7.815, 1.216, 8.695], [9.622, 6.257, 6.156], [5.628, 2.714, 8.974], [4.779, 8.157, 10.621], [2.771, 2.591, 10.832], [1.796, 5.531, 12.127], [0.784, 2.546, 5.636], [5.471, 4.987, 5.687], [0.204, 5.222, 5.456], [9.85, 6.064, 7.775], [5.363, 7.631, 9.223], [6.944, 2.138, 9.723], [1.9, 9.865, 9.686], [6.724, 6.075, 7.748], [6.404, 6.398, 9.264], [10.168, 4.27, 9.633], [3.516, 3.886, 10.289], [9.234, 3.713, 10.784], [9.876, 7.841, 5.809], [8.093, 5.905, 5.647], [4.623, 9.769, 10.447], [2.8, 4.302, 5.575], [1.184, 4.244, 7.649], [7.323, 7.129, 11.833], [6.393, 1.21, 10.971], [1.553, 6.123, 9.486], [2.059, 1.91, 9.58], [3.834, 9.835, 16.7], [4.729, 4.04, 9.243], [5.608, 5.171, 9.93], [3.598, 0.368, 7.86], [8.024, 10.09, 8.604], [1.978, 6.629, 10.988], [5.879, 7.889, 11.778], [4.524, 2.376, 6.171], [1.084, 0.961, 5.939], [5.212, 10.276, 5.855], [9.383, 9.387, 6.051], [8.846, 9.65, 11.619], [9.528, 2.165, 11.217], [3.901, 1.624, 11.52], [1.238, 4.073, 6.037], [2.177, 0.593, 8.649], [4.113, 4.438, 7.828], [4.915, 10.294, 12.939], [6.049, 7.687, 5.84], [3.45, 7.324, 10.959], [2.629, 0.649, 5.458], [8.165, 9.598, 10.132], [3.408, 9.99, 13.55], [6.734, 9.429, 7.841], [9.28, 9.691, 7.656], [1.032, 0.646, 7.527], [7.718, 3.481, 10.216], [1.978, 2.922, 12.207], [1.007, 7.885, 11.266], [10.432, 10.447, 5.358], [4.257, 4.004, 6.27], [8.402, 0.331, 12.659], [5.148, 5.37, 15.421], [1.333, 9.445, 11.153], [10.389, 10.076, 11.418], [0.467, 5.274, 8.669], [5.048, 0.453, 11.454], [8.466, 8.21, 12.266], [1.643, 1.719, 16.613], [6.55, 6.152, 6.154], [6.428, 9.868, 23.719], [8.893, 8.448, 22.377], [3.878, 9.991, 23.832], [9.556, 4.562, 12.113], [7.014, 3.319, 15.74], [1.245, 1.212, 21.903], [1.616, 2.486, 18.623], [0.901, 10.019, 23.875], [10.729, 1.444, 23.522], [3.438, 1.469, 18.392], [1.218, 8.278, 21.848], [4.733, 4.825, 17.94], [10.496, 4.782, 23.39], [7.501, 5.053, 18.342], [2.966, 6.36, 19.927], [1.989, 4.281, 17.665], [2.366, 3.198, 20.212], [1.231, 4.947, 21.867], [3.989, 6.649, 23.76], [8.918, 4.596, 22.206], [4.686, 1.144, 19.965], [1.493, 3.108, 23.669], [9.362, 6.474, 23.85], [7.649, 10.053, 22.149], [4.555, 7.635, 17.154], [7.879, 2.768, 13.515], [6.203, 5.225, 21.604], [0.587, 4.552, 13.391], [6.457, 1.392, 21.914], [7.07, 8.259, 19.606], [5.132, 8.331, 23.271], [2.822, 3.104, 22.143], [8.962, 2.602, 15.382], [3.645, 8.358, 21.856], [2.534, 10.054, 22.226], [10.259, 2.288, 13.726], [5.184, 1.144, 23.523], [3.768, 8.301, 19.377], [10.505, 1.508, 19.066], [10.555, 8.123, 23.427], [1.302, 6.534, 23.731], [10.38, 5.029, 19.208], [3.723, 4.896, 21.916], [4.879, 3.073, 20.343], [6.71, 1.835, 24.531], [1.332, 6.109, 18.246], [6.318, 1.638, 18.758], [9.58, 3.054, 24.231], [7.858, 6.423, 22.333], [4.727, 5.003, 20.044], [8.968, 0.964, 22.802], [8.407, 3.035, 20.069], [5.252, 5.032, 23.425], [6.258, 6.031, 17.128], [3.252, 8.681, 14.473], [6.353, 8.432, 21.538], [8.239, 6.696, 20.322], [4.409, 3.108, 23.594], [7.04, 8.019, 17.502], [5.519, 6.905, 19.446], [6.202, 0.393, 16.382], [6.481, 6.86, 23.707], [3.662, 1.24, 22.002], [2.616, 6.558, 22.162], [3.496, 4.547, 16.261], [7.942, 10.097, 20.122], [6.941, 4.387, 24.211], [8.288, 1.962, 17.245], [6.525, 4.522, 14.119], [2.172, 8.076, 18.172], [8.588, 1.31, 19.118], [7.77, 2.901, 23.292], [2.473, 6.35, 16.29], [4.897, 3.469, 13.422], [10.335, 6.691, 17.096], [7.138, 5.865, 12.813], [9.851, 9.525, 16.2], [8.692, 4.808, 19.73], [10.573, 6.319, 14.144], [9.432, 0.522, 15.38], [8.982, 8.246, 15.383], [3.33, 2.678, 13.562], [5.715, 9.126, 16.651], [9.492, 6.238, 15.558], [2.4, 3.864, 14.594], [2.345, 9.945, 12.327], [9.913, 4.297, 15.431], [2.731, 8.18, 16.227], [5.998, 8.572, 15.102], [4.44, 2.601, 16.24], [7.623, 5.844, 15.572], [9.227, 9.77, 17.815], [3.199, 10.075, 20.197], [3.174, 0.914, 14.399], [5.444, 9.545, 19.0], [1.135, 9.217, 16.048], [6.334, 2.112, 17.021], [3.263, 1.144, 16.495]]}, "run_times": ["melt and quench of 2 cells with the learned potential PET-MAD, 64 runs (170 atoms): 2,052 to 5,872 s each on 4 vCPUs (AMD EPYC, Intel Xeon).", "r²SCAN relaxation, 127 runs (170 atoms): 117 to 719 s each on 16 vCPUs (AMD EPYC, Intel Xeon).", "HSE06 single point, 4 runs (170 atoms): 478 to 1,026 s each on 16 vCPUs (AMD EPYC, Intel Xeon)."]}